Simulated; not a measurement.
{"material": "Mo(110) on NbC(001) (rock salt structure)", "family": "metal films on conducting carbides and nitrides", "design": {"metal": "Mo(110)", "substrate": "NbC(001)"}, "interface": "Mo(110) on NbC(001) (rock salt structure)", "metal_structure": "bcc", "model": "A clean film on a clean face, at 0 K. It is strained to a common cell with at least six of its atoms to a layer, and never to a smaller one or a multiple of that, even where the two lattices match, so it usually meets the face at many different sites. The work of adhesion is the work to part them, or twice the metal's surface energy if that is less. The contact angle follows from it by the Young–Dupré equation.", "method": "r²SCAN+rVV10 with PAW at 450 eV, in the DFT code. The learned potential PET-MAD searched for the face's reconstruction and the film's placing, and DFT relaxed the lowest that it found, with the ceramic's lower half held and the film's outer layers rigid. There is no dipole correction. Each material's crystal and surface energy, and an insulator's band edges, were calculated once beforehand, and aren't among this design's timed runs.", "check_against_measurements": {"summary": "The work of adhesion was compared with published wetting, mostly read at second hand (Samsonov 1980, Xiao 1996, Nicholas 1998, Frage 2002, and others). Nearly all is of liquid drops, whose works were divided by 0.78, the median ratio of the liquids' measured tensions to the calculated surface energies. Only six pairs on these crystals were scored, too few for a verdict. Changes between Ag, Cu, Co and Ni on TiN were 0.89 J/m² off, against 1.68 for predicting none. The one change of substrate was 2.7 J/m² off, against a single doubtful angle for Co on ZrN, so the least change is supported only for a change of metal. On TiN and TiC, Ag, Cu, Co and Sn came out 0.5 to 1.2 J/m² too high. Pairs that reacted in the laboratory or were disputed were left out, though some are allowed here, such as Co on TiC. The angle was not scored, and the height is unchecked. Those six are all on the rock salt structure. Two that were found later, Cu on Mo₂C and Ag on Ti₂SnC, were missed by 0.1 and 0.2 J/m². The second was calculated to wet fully, so its value is just twice silver's surface energy. The other structures are unchecked, as are films of Sb, Bi and compounds.", "properties": {"work of adhesion": {"bar": "missed, with an error in a change of 1.30 J/m² where at most 0.45 was allowed, on 4 independent changes where 8 were needed", "least_change_taken_as_resolved": "1.5 J/m²"}}}, "work_of_adhesion_J_per_m2": 3.74, "work_to_part_J_per_m2": 3.74, "work_to_part_before_sides_relax_J_per_m2": 4.89, "work_to_part_by_PET_MAD_J_per_m2": 3.11, "contact_angle_degrees": 84, "metal_surface_energy_J_per_m2": 3.37, "ceramic_surface_energy_mean_of_both_faces_J_per_m2": 1.97, "first_layer_above_highest_ceramic_atom_angstrom": 1.5, "first_layer_to_nearest_ceramic_atom": {"Mo–Nb": {"least_angstrom": 2.63, "mean_angstrom": 2.79}, "Mo–C": {"least_angstrom": 2.15, "mean_angstrom": 2.26}}, "area_angstrom2": 50.1, "film_principal_strains": [0.0169, 0.0067], "angle_as_laid_between_film_shortest_in_plane_bond_and_face_shortest_repeat_degrees": 9.5, "k_mesh": [6, 2, 1], "structure_relaxed_by_PET_MAD": {"cell_angstrom": [[3.165, 3.165, 0.0], [-6.329, 9.494, 0.0], [0.0, 0.0, 26.694]], "elements": ["Nb", "Nb", "Nb", "Nb", "Nb", "C", "C", "C", "C", "C", "Nb", "Nb", "Nb", "Nb", "Nb", "C", "C", "C", "C", "C", "Nb", "Nb", "Nb", "Nb", "Nb", "C", "C", "C", "C", "C", "Nb", "Nb", "Nb", "Nb", "Nb", "C", "C", "C", "C", "C", "Mo", "Mo", "Mo", "Mo", "Mo", "Mo", "Mo", "Mo", "Mo", "Mo", "Mo", "Mo", "Mo", "Mo", "Mo", "Mo", "Mo", "Mo", "Mo", "Mo", "Mo", "Mo", "Mo", "Mo", "Mo", "Mo", "Mo", "Mo"], "positions_angstrom": [[-1.583, 7.911, 5.676], [-4.747, 7.911, 5.676], [1.582, 1.582, 5.676], [1.582, 4.746, 5.676], [-1.583, 4.746, 5.676], [-3.165, 9.492, 5.5], [-3.165, 12.657, 5.5], [-0.001, 3.163, 5.5], [-0.001, 6.328, 5.5], [-3.165, 6.328, 5.5], [-3.164, 6.329, 7.774], [-3.164, 9.494, 7.774], [0.0, 0.0, 7.774], [0.0, 3.164, 7.774], [0.0, 6.329, 7.774], [-1.582, 7.911, 7.774], [-4.747, 7.911, 7.774], [1.582, 1.582, 7.774], [1.582, 4.747, 7.774], [-1.582, 4.747, 7.774], [-1.609, 7.887, 9.937], [-4.745, 7.879, 10.033], [1.621, 1.599, 9.983], [1.596, 4.785, 9.983], [-1.619, 4.75, 10.034], [-3.172, 9.468, 10.008], [0.026, 0.021, 9.987], [0.022, 3.187, 9.987], [-0.025, 6.318, 10.006], [-3.186, 6.307, 10.034], [-3.251, 6.246, 12.206], [-3.252, 9.515, 12.172], [-6.28, 9.573, 12.159], [0.079, 3.21, 12.159], [0.018, 6.239, 12.17], [-1.626, 7.866, 12.885], [-4.778, 7.888, 12.498], [-4.678, 11.162, 12.241], [1.667, 4.813, 12.243], [-1.609, 4.711, 12.502], [2.001, 4.818, 14.384], [-0.567, 4.504, 14.584], [0.013, 7.402, 14.572], [-2.575, 6.915, 14.731], [-2.092, 9.496, 14.576], [-4.987, 8.916, 14.58], [1.655, 1.993, 14.382], [0.148, 0.608, 16.692], [0.613, 3.308, 16.693], [1.106, 6.061, 16.737], [-1.546, 5.656, 16.774], [-1.089, 8.401, 16.818], [-3.833, 7.942, 16.774], [-3.429, 10.594, 16.736], [2.246, 4.951, 18.971], [-0.467, 4.499, 18.971], [-0.015, 7.211, 18.971], [-2.727, 6.759, 18.971], [-2.275, 9.472, 18.971], [-4.988, 9.02, 18.971], [1.794, 2.238, 18.971], [0.211, 0.656, 21.194], [0.663, 3.368, 21.194], [1.116, 6.081, 21.194], [-1.597, 5.629, 21.194], [-1.145, 8.341, 21.194], [-3.857, 7.889, 21.194], [-3.405, 10.602, 21.194]]}, "structure_relaxed_by_DFT": {"cell_angstrom": [[3.165, 3.165, 0.0], [-6.329, 9.494, 0.0], [0.0, 0.0, 26.694]], "elements": ["Nb", "Nb", "Nb", "Nb", "Nb", "C", "C", "C", "C", "C", "Nb", "Nb", "Nb", "Nb", "Nb", "C", "C", "C", "C", "C", "Nb", "Nb", "Nb", "Nb", "Nb", "C", "C", "C", "C", "C", "Nb", "Nb", "Nb", "Nb", "Nb", "C", "C", "C", "C", "C", "Mo", "Mo", "Mo", "Mo", "Mo", "Mo", "Mo", "Mo", "Mo", "Mo", "Mo", "Mo", "Mo", "Mo", "Mo", "Mo", "Mo", "Mo", "Mo", "Mo", "Mo", "Mo", "Mo", "Mo", "Mo", "Mo", "Mo", "Mo"], "positions_angstrom": [[-1.583, 7.911, 5.676], [-4.747, 7.911, 5.676], [1.582, 1.582, 5.676], [1.582, 4.746, 5.676], [-1.583, 4.746, 5.676], [-3.165, 9.492, 5.5], [-3.165, 12.657, 5.5], [-0.001, 3.163, 5.5], [-0.001, 6.328, 5.5], [-3.165, 6.328, 5.5], [-3.164, 6.329, 7.774], [-3.164, 9.494, 7.774], [0.0, 0.0, 7.774], [0.0, 3.164, 7.774], [0.0, 6.329, 7.774], [-1.582, 7.911, 7.774], [-4.747, 7.911, 7.774], [1.582, 1.582, 7.774], [1.582, 4.747, 7.774], [-1.582, 4.747, 7.774], [-1.603, 7.89, 9.912], [-4.73, 7.891, 10.037], [1.6, 1.588, 9.97], [1.589, 4.763, 9.969], [-1.604, 4.763, 10.039], [-3.168, 9.479, 10.03], [0.013, 0.004, 9.992], [0.004, 3.177, 9.991], [-0.012, 6.326, 10.029], [-3.18, 6.314, 10.09], [-3.312, 6.186, 12.299], [-3.238, 9.558, 12.2], [-6.324, 9.547, 12.142], [0.052, 3.169, 12.142], [0.063, 6.254, 12.198], [-1.716, 7.78, 13.056], [-4.776, 7.965, 12.298], [-4.716, 11.124, 12.22], [1.629, 4.776, 12.22], [-1.534, 4.711, 12.305], [1.844, 4.712, 14.363], [-0.88, 4.376, 14.468], [-0.281, 7.142, 14.705], [-2.834, 6.647, 14.839], [-2.348, 9.2, 14.711], [-5.111, 8.599, 14.462], [1.555, 1.836, 14.361], [-0.033, 0.413, 16.666], [0.422, 3.124, 16.666], [0.912, 5.838, 16.757], [-1.77, 5.406, 16.835], [-1.32, 8.163, 16.88], [-4.081, 7.715, 16.836], [-3.649, 10.395, 16.757], [2.029, 4.733, 18.972], [-0.684, 4.281, 18.972], [-0.232, 6.993, 18.972], [-2.944, 6.541, 18.972], [-2.492, 9.254, 18.972], [-5.205, 8.802, 18.972], [1.577, 2.02, 18.972], [-0.006, 0.438, 21.194], [0.446, 3.15, 21.194], [0.898, 5.863, 21.194], [-1.814, 5.411, 21.194], [-1.362, 8.123, 21.194], [-4.074, 7.671, 21.194], [-3.622, 10.384, 21.194]]}, "notes_on_the_results": {"warnings": ["The ceramic's highest atom, from which the height is taken, is one C that stands 0.79 Å higher than the top of the bare face. It needn't have risen alone."]}, "run_times": ["search of a film's placings with PET-MAD (68 atoms): 55 s on 16 vCPUs (AMD EPYC).", "r²SCAN+rVV10 relaxation of a slab, 5 runs (28 to 68 atoms): 34 to 287 s each on 16 vCPUs (AMD EPYC)."]}